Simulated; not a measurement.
{"formula": "Ba8EuB6N12", "space_group": "Pm-3m", "property": "relaxed structure and formation energy", "method": {"name": "r²SCAN", "program": "dft", "known_error": "On compounds other than oxides and halides in our tests, it missed measured formation enthalpies by 0.06 eV per atom and volumes by 1.6% on average. Its competing phases and elements may have used any of our builds. Put on one zero, their energies agreed within 0.13 meV per atom in nine of ten, but about one magnetic run in fifty ended in another state."}, "notes": ["A learned potential took the relaxation's first steps, and DFT finished it. No distortion of lower symmetry was looked for, except any that an order of spins or orbitals brings, so the crystal may be unstable against one.", "The hull is built from a list of measured and predicted phases of these elements, in the same method. Most of those were relaxed by a learned potential and then loosely by DFT, which in a few left the potential's cell as it was.", "A label such as B1 counts that element's sites, in the structure's order.", "Our list of phases has no other structure of this formula, so none was compared.", "The relaxed crystal is itself among the listed phases, one from the Materials Project.", "r²SCAN can make the volume of a compound of divalent Eu 5% too small.", "r²SCAN can choose the wrong magnetic order, or give one to a crystal that really has none."], "caution": "Some of these results are doubtful; see the notes after them.", "values": {"formation_energy_eV_per_atom": -1.233, "energy_above_hull_meV_per_atom": 0, "cohesive_energy_eV_per_atom": 5.42, "band_gap_eV": 0.56, "density_g_per_cm3": 4.89, "volume_Å3_per_atom": 18.65, "magnetic_order": "ferromagnetic", "kind_of_order_is_decided_in_this_method": false, "net_moment_μB_per_formula_unit": 7.0, "dimensions_of_bonding": 3, "is_polar": false, "nearest_neighbours_Å": {"B–N": 1.34, "Eu–N": 2.62, "Ba–N": 2.78}, "neighbours": {"Ba": "6 N (3 at 2.78 and 3 at 3.00 Å) [BaN₆ octahedron, angles 77 to 99°]", "Eu": "6 N at 2.62 Å [EuN₆ octahedron]", "B1": "2 N at 1.34 Å (180° apart)", "B2": "2 N at 1.35 Å (180° apart)", "N1": "1 B at 1.35 Å, 1 Eu at 2.62 Å and 4 Ba at 3.00 Å", "N2": "1 B at 1.34 Å and 4 Ba at 2.78 Å"}, "shortest_distances_of_other_pairs_Å": {"Ba–Eu": 3.61, "Ba–Ba": 3.79}, "lowest_mixture_of_other_formulas": [{"formula": "Ba3B2N4", "space_group": "P2_12_12_1", "share_of_atoms": 0.889, "formation_energy_eV_per_atom": -1.225, "structure_is_from": "the Materials Project"}, {"formula": "Eu3B2N4", "space_group": "P2_12_12_1", "share_of_atoms": 0.111, "formation_energy_eV_per_atom": -1.291, "structure_is_by_analogy": true}], "energy_above_that_mixture_meV_per_atom": -1}, "structure": {"cell": {"a": 7.956}, "sites": [["Ba", "8g", 0.2619, 0.2619, 0.2619], ["Eu", "1a", 0, 0, 0], ["B", "3c", 0, 0.5, 0.5], ["B", "3d", 0.5, 0, 0], ["N", "6e", 0.3299, 0, 0], ["N", "6f", 0.1683, 0.5, 0.5]], "relaxed_in": "r²SCAN", "before_relaxation": {"source": "a calculated one from the Materials Project", "space_group": "Pm-3m", "cell": {"a": 8.031}, "sites": [["Ba", "8g", 0.2618, 0.2618, 0.2618], ["Eu", "1a", 0, 0, 0], ["B", "3c", 0, 0.5, 0.5], ["B", "3d", 0.5, 0, 0], ["N", "6e", 0.3302, 0, 0], ["N", "6f", 0.1678, 0.5, 0.5]]}}, "notes_on_the_results": {"notes": ["Through its 6 N, Ba shares a face with 1 Eu, edges with 6 Ba, and corners with 6 Ba (Ba–N–Ba 149 to 159°). Through its 6 N, Eu shares faces with 8 Ba. That count leaves out B.", "The formation energy is relative to bcc Ba, distorted bcc Eu (antiferromagnetic in r²SCAN), α-rhombohedral B and N₂ molecules.", "The magnetic order is undecided, since the lowest states are too close to rank with confidence. The spins lie 8.0 Å or more apart and hardly couple, so they would be paramagnetic at all but the lowest temperatures.", "Whether the band gap is direct is left open, since the calculated cell is nearly 2 copies of a smaller one, whose bands it folds together. r²SCAN puts europium's filled 4f states too high, so the real gap may be much wider than r²SCAN's."]}, "run_times": {"relaxation_and_ground_state": ["The learned potential PET-OMat, first guess at the structure, which DFT may not use (27 atoms): 10 s on 4 vCPUs (AMD EPYC).", "r²SCAN single point, 3 runs (27 atoms, spin-polarised): from 24 s (3×3×3 k-mesh) to 45 s (4×4×4 k-mesh, light settings) on 4 vCPUs (Intel Xeon), summing to 1.8 min.", "r²SCAN single point, 6 runs (spin-polarised): from 14 s to 41 s (both of those: 54 atoms, 32 k-points, light settings) on 16 vCPUs, summing to 2.1 min.", "r²SCAN relaxation (27 atoms, 54 k-points, spin-polarised, 4 steps): 10 s on 16 vCPUs (AMD EPYC).", "r²SCAN single point with band energies, 2 runs (27 atoms, 128 k-points, spin-polarised): 20 s (bands at 6 k-points) and 45 s (bands at 19 k-points) on 16 vCPUs (Intel Xeon).", "Together these used 61 vCPU-minutes."]}}